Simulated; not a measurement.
{"step": "NiH(tmeda)Cl* + H* → Ni(tmeda)Cl* + H2*", "abbreviations": {"tmeda": "tetramethylethylenediamine, C6H16N2"}, "face": "NiAl(100)", "about": "Part of a network of reactions for the thermal atomic layer deposition of NiAl on itself. The slab was cut from the crystal at rev-vdW-DF2's lattice (a = 2.881 Å), and is 8.6 Å thick, with its lowest 57% of atoms held and Al outermost. In rev-vdW-DF2 its surface energy is 26% above that of the lowest face that was tried, (110), at chemical potentials midway between those of the film's equilibria with its two neighbouring solids. In rev-vdW-DF2's tests of this slab with Cl, CO and an adatom, a finer k-mesh than the energies' moved an energy of adsorption by up to 0.02 eV (1.4%), a wider cell (where the site was the same) by 0.007 eV (0.4%), and more held layers by 0.03 eV (1.9%), where the percentages are of those energies' mean size.", "method": "Plane-wave PAW DFT in our DFT code. rev-vdW-DF2 made the structures and vibrations, from starts that learned potentials proposed, and r²SCAN+rVV10, optB88-vdW and RPBE are single points on those structures. optB88-vdW is close kin to rev-vdW-DF2, so their agreement shows little, and RPBE has no dispersion, so it binds large fragments too weakly. A star marks what is adsorbed. Each fragment is alone in its cell on a clean face, where a film that grows is crowded and rough. Energies are electronic, with no zero-point energy unless they say so. The slab is Al72Ni54, with its lowest 72 atoms held, in a cell of 1.49 nm² by 27.5 Å, with a dipole correction. Its k-mesh is 2×2 shifted for structures and 3×3 shifted for energies, which are extrapolated from a Gaussian smearing of 0.2 eV. Each energy had a search for lower electronic states. rev-vdW-DF2's also tested for a magnet, and the other methods have spin only where it found one. Wavenumbers are with the slab held still, so by the reduced mass the stretch of a bond to one of its atoms is too low, by up to about half where that atom is much the lighter. Reactants and products are each at their lowest found, and apart, from runs that aren't among those timed here. For a metal complex that any cycle doses, a whole silane, H2, O2, O3 and N2O, that is only among the forms in which it lands from the gas. Atoms count as bonded within 1.22 times the sum of their covalent radii plus 0.1 Å, and hollows of different stacking aren't told apart.", "search": "The learned potential PET-MAD began 18 scans and 40 guesses with the bonds half made, and refined the lowest, which it also tried at 24 other places. Another learned potential climbed from 32 copies of the lowest tops. DFT tried 1 of the lowest paths, and a lower one may exist. Moves between sites and conformers are taken to be faster than the step. One calculator jumped between all these structures, which is the likely cause of any warning on its trajectory's energy.", "known_errors": ["Against 15 barriers of small molecules on Ru, Rh, Ir and NiAl, derived from measurements (three are those of functionals that match molecular beams, one of them RPBE), the mean absolute error was 0.41 eV (46% of the mean size) in rev-vdW-DF2, 0.50 (55%) in r²SCAN+rVV10, 0.35 (39%) in optB88-vdW and 0.16 (18%) in RPBE. On average rev-vdW-DF2 put the 7 from the gas 0.56 eV (77%) too low, the 5 splittings on the surface 0.29 eV (31%) too low and the 3 recombinations 0.28 eV (22%) too high. In rev-vdW-DF2, 29 differences between them of over 0.2 eV (0.87 on average) were 58% off, and 86% had the right sign. So rev-vdW-DF2 missed our pass mark (0.2 eV and 25%, with differences under 50% off and 85% right in sign). RPBE met it. Trends between faces are barely tested. No measured case had a halogen, a precursor or a large ligand, or was on Mo or a silicide.", "In all 26 whole reactions that were checked against tabulated enthalpies (of metal halides, carbonyls and RuO₄), all four methods put the way from the gaseous precursor to the film too far uphill, by a mean 1.6 to 1.9 eV a molecule (47% to 57% of the mean size). Their spread doesn't show this error, and how it's shared among the steps is unknown.", "A random 162 steps were searched again on PET-MAD alone, about three times as hard and from another seed. In rev-vdW-DF2 its top was over 0.1 eV lower (about 14% of a typical barrier) in 24, and that much higher in 11. Only 10 of the lower ones were converged saddles that lead to the products, and those were at most 0.5 eV lower.", "As a test of the program alone, VASP made r²SCAN+rVV10 single points on the same structures for 1099 steps of smaller fragments without spin. Its barriers differed from our DFT code's by a mean 0.004 eV (0.6% of their mean size), and by at most 0.03."], "outcome": "The top is a saddle that was converged on DFT's forces, with a negative curvature along its mode. DFT relaxations from its two sides gave the structures before and after it. Those could stop at 0.05 eV/Å, so either may be a shelf and no true minimum.", "top_above_the_reactants_eV": {"rev-vdW-DF2": 1.63, "r²SCAN+rVV10": 1.84, "optB88-vdW": 1.68, "RPBE": 1.58, "range": "0.26 eV, 15% of their mean size (0.21 eV without RPBE)"}, "reaction_energy_eV": {"rev-vdW-DF2": 1.11, "r²SCAN+rVV10": 1.34, "optB88-vdW": 1.13, "RPBE": 0.9, "range": "0.44 eV, 39% of their mean size (0.23 eV without RPBE)", "signs": "agree"}, "rates": {"about": "By transition-state theory, at kT/h over the highest in free energy of the top and the two sides, with no tunnelling, diffusion or count of equivalent paths. Where two fragments meet, a constant is per site, and is to be multiplied by both coverages. The adsorbate's atoms vibrate harmonically on a rigid slab, with imaginary modes and those under 50 cm⁻¹ raised to that, which understates the entropy of what is loosely bound.", "°C": [200, 300, 400], "forward": {"rev-vdW-DF2_zero_point_change_to_the_top_eV": -0.06, "rev-vdW-DF2_prefactor_over_the_top_at_300_°C_per_s": "1.3e+13", "log10_rate_constant_per_s": {"rev-vdW-DF2": [-3.8, -0.7, 1.4], "r²SCAN+rVV10": [-6.0, -2.6, -0.2], "optB88-vdW": [-4.3, -1.2, 1.0], "RPBE": [-3.2, -0.3, 1.8], "range": [2.8, 2.3, 2.0], "range_without_RPBE": [2.2, 1.9, 1.6]}}, "backward": {"rev-vdW-DF2_zero_point_change_to_the_top_eV": 0.01, "rev-vdW-DF2_prefactor_over_the_top_at_300_°C_per_s": "7.1e+09", "log10_rate_constant_per_s": {"rev-vdW-DF2": [4.3, 5.2, 5.8], "r²SCAN+rVV10": [4.6, 5.4, 6.0], "optB88-vdW": [4.0, 4.9, 5.5], "RPBE": [2.7, 3.8, 4.6], "range": [1.9, 1.6, 1.4], "range_without_RPBE": [0.6, 0.5, 0.5]}}}, "in_rev-vdW-DF2": {"apart": {"NiH(tmeda)Cl*": "Ni to 4 Al and 1 Ni; N to 1 Al; Cl to 1 Al; H to 1 Al", "H*": "H to 1 Al", "Ni(tmeda)Cl*": "Ni to 4 Al and 1 Ni; N to 1 Al; Cl to 1 Al", "H2*": "no bond to the slab"}, "along_the_path": {"before": {"eV_against_the_top_on_the_structures_mesh": -1.31, "parting_Ni1–H27_Å": 1.67, "forming_H27–H28_Å": 3.05, "bonded": "Ni to 4 Al; N to 1 Al; Cl to 1 Al; H to 1 Al (×2)"}, "top": {"eV_against_the_top_on_the_structures_mesh": 0.0, "parting_Ni1–H27_Å": 2.83, "forming_H27–H28_Å": 0.85, "bonded": "Ni to 4 Al; N to 1 Al; Cl to 1 Al"}, "after": {"eV_against_the_top_on_the_structures_mesh": -0.25, "parting_Ni1–H27_Å": 4.88, "forming_H27–H28_Å": 0.76, "bonded": "Ni to 4 Al and 1 Ni; N to 1 Al; Cl to 1 Al"}}, "at_the_top": {"bonds_to_the_slab_Å": {"Ni1–Al(s)": [2.35, 2.43, 2.44, 2.59], "N6–Al(s)": [2.22], "Cl26–Al(s)": [2.26]}, "own_bonds_Å": {"C2–N6": 1.49, "N6–C7": 1.49, "N6–C11": 1.52, "C11–C14": 1.53, "Ni1–N17": 2.15, "C14–N17": 1.5, "N17–C18": 1.48, "N17–C22": 1.48, "Ni1–Cl26": 2.48}, "bader_charge_e": -2.21, "bader_charges_e": {"Ni1": -0.96, "C2": 0.27, "N6": -1.09, "C7": 0.27, "C11": 0.23, "C14": 0.29, "N17": -0.91, "C18": 0.3, "C22": 0.29, "Cl26": -0.8}, "work_function_eV": {"clean": 4.24, "with_it": 3.12}, "largest_move_of_a_slab_atom_Å": 0.16, "wavenumbers_cm-1": "59 68 76 81 101 119 138 145 154 159 168 182 204 215 231 241 260 283 305 314 329 332 342 359 372 436 451 461 500 515 693 752 788 838 931 949 969 991 1005 1032 1050 1073 1084 1117 1148 1163 1169 1207 1218 1263 1315 1322 1366 1381 1387 1404 1414 1420 1424 1427 1430 1435 1441 1444 1449 1451 1456 2464 2859 2877 2882 2896 2907 2910 2979 2984 2990 2994 3008 3013 3013 3020 3037 3066", "structure_Å": "Ni1 0.00 0.00 1.39; C2 -4.47 -0.61 2.91; H3 -4.40 -0.58 4.01; H4 -5.54 -0.59 2.62; H5 -3.98 0.27 2.47; N6 -3.89 -1.87 2.37; C7 -4.66 -2.99 2.96; H8 -4.57 -2.98 4.06; H9 -5.72 -2.89 2.68; H10 -4.29 -3.95 2.57; C11 -2.42 -2.05 2.73; H12 -2.32 -3.05 3.18; H13 -1.86 -2.05 1.79; C14 -1.74 -1.01 3.62; H15 -1.87 -1.26 4.70; H16 -2.14 0.00 3.46; N17 -0.28 -0.93 3.31; C18 0.35 -0.08 4.35; H19 -0.16 0.88 4.42; H20 0.30 -0.59 5.33; H21 1.40 0.09 4.08; C22 0.35 -2.26 3.39; H23 0.19 -2.71 4.40; H24 1.43 -2.15 3.22; H25 -0.04 -2.94 2.63; Cl26 -0.04 2.32 2.29; H27 2.71 -0.65 1.85; H28 3.34 -1.23 1.84; Al(s) -2.00 0.18 0.01; Al(s) 2.03 0.18 0.05; Al(s) 0.08 -1.85 -0.06; Al(s) 0.01 2.21 0.03; Al(s) -4.02 -1.90 0.15"}}, "notes": ["Whatever has over nine atoms other than H is in a wider cell than the rest. Each energy is taken against its own cell's clean slab."], "doubts": ["Some of these results are doubtful; see the notes after them."], "notes_on_the_results": {"doubts": ["On a rigid slab the saddle has no imaginary mode, so its lowest one is left out of the rates."]}, "run_times": ["a search for a fragment's poses with the learned potential PET-MAD (153 atoms): 1,652 s on 16 vCPUs (Intel Xeon).", "a search for a step's saddles with the learned potential PET-MAD (154 atoms): 3,688 s on 16 vCPUs (AMD EPYC).", "rev-vdW-DF2 search for a saddle and its ends in our DFT code, with the learned potential PET-MAD choosing the steps (154 atoms): 2,170 s on 16 vCPUs (Intel Xeon).", "rev-vdW-DF2 relaxation of a slab in our DFT code (126 atoms): 69 s on 16 vCPUs (Intel Xeon).", "rev-vdW-DF2 single point on a slab in our DFT code, with a search for lower electronic states, 3 runs (126 to 154 atoms): 41 to 994 s each on 16 vCPUs (AMD EPYC).", "r²SCAN+rVV10 single point on a slab in our DFT code, with a search for lower electronic states, 2 runs (126 to 154 atoms): 281 to 311 s each on 16 vCPUs (AMD EPYC, Intel Xeon).", "optB88-vdW single point on a slab in our DFT code, with a search for lower electronic states, 2 runs (126 to 154 atoms): 105 to 259 s each on 16 vCPUs (Intel Xeon).", "RPBE single point on a slab in our DFT code, with a search for lower electronic states, 2 runs (126 to 154 atoms): 72 to 196 s each on 16 vCPUs (AMD EPYC, Intel Xeon).", "searches for saddles and their ends with a learned potential, and not DFT (154 atoms): 40 s on one shared H100.", "rev-vdW-DF2 force constants of an adsorbate by finite differences in our DFT code, 5 runs (154 atoms): 898 to 4,114 s each on 16 vCPUs (AMD EPYC, Intel Xeon)."]}